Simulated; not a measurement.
{"series": "Permittivity and gap: anatase TiO₂ with 4 Ga for Ti in 8 formula units, made neutral, in the lowest arrangement found, stress-free", "what_changes": "what makes it neutral", "about": "These values are gathered from the members' own records, and the series may have further members that aren't given here. A pair of members is compared in the methods that have both. The methods disagree on it if two put it in opposite orders, each by more than any stated margin, and it's otherwise too close to tell if one is within that margin. Signs are counted likewise. A percentage is null where the mean size is within the margin. Agreement between methods doesn't show that they're right.", "quantities": [{"quantity": "1000 over the mean static permittivity", "methods_and_checks": ["DFT in VASP at 0 K, in small ordered cells, from structures that the learned potential PET-MAD proposed. Each functional has its own relaxations. A ferroelectric cell's permittivity is that of one frozen domain. So a dopant or strain that makes it more polar can lower it here, and yet raise it at room temperature, by bringing the Curie point nearer. No such permittivity has a check against measurements. Of the checks against measurements that bear on such cells, r²SCAN+rVV10 passed 1 and missed 3, as the members' records say. It missed the check of changes with doping and alloying. A doped cell is one arrangement in one shape of cell, either of which can decide the sign of a change."], "members": [{"member": "2 O vacancies", "note": "As the cell repeats, its added Ga atoms form endless rows of sites under 4 Å apart. Its own record lists a doubt.", "r²SCAN+rVV10": 54.3, "PBEsol": 52.5, "LDA": 55.9}, {"member": "4 Sb for Ti", "note": "As the cell repeats, its added Ga and Sb atoms form an endless network of sites under 4 Å apart.", "r²SCAN+rVV10": 97.5, "PBEsol": 90.5, "LDA": 95.7}, {"member": "4 Ta for Ti", "note": "As the cell repeats, its added Ga and Ta atoms form an endless network of sites under 4 Å apart.", "r²SCAN+rVV10": 69.4, "PBEsol": 67.2, "LDA": 70.2}], "agreement": {"margin": 0.8, "all methods": {"on_each_member's_sign": {"agree": 3, "disagree": 0}, "on_each_pair's_order": {"agree": 3, "disagree": 0}}, "PBEsol against r²SCAN+rVV10": {"on_each_member's_sign": {"agree": 3, "disagree": 0}, "on_each_pair's_order": {"agree": 3, "disagree": 0}, "mean_difference": -3.67, "mean_absolute_difference_as_percent_of_the_mean_size": 5.0, "mean_absolute_difference_in_changes_between_members_as_percent_of_their_mean_size": 12.0}, "LDA against r²SCAN+rVV10": {"on_each_member's_sign": {"agree": 3, "disagree": 0}, "on_each_pair's_order": {"agree": 3, "disagree": 0}, "mean_difference": 0.2, "mean_absolute_difference_as_percent_of_the_mean_size": 1.9, "mean_absolute_difference_in_changes_between_members_as_percent_of_their_mean_size": 7.9}}}, {"quantity": "the permittivity between fields of ±1 MV/cm along the most polarisable axis", "methods_and_checks": ["DFT in VASP at 0 K, in small ordered cells, from structures that the learned potential PET-MAD proposed. Each functional has its own relaxations. Of the checks against measurements that bear on such cells, r²SCAN+rVV10 passed none and missed 1, as the members' records say. A doped cell is one arrangement in one shape of cell, either of which can decide the sign of a change."], "members": [{"member": "2 O vacancies", "note": "As the cell repeats, its added Ga atoms form endless rows of sites under 4 Å apart. Its own record lists a doubt.", "r²SCAN+rVV10": 22.8, "PBEsol": 23.3, "LDA": 21.8}, {"member": "4 Sb for Ti", "note": "As the cell repeats, its added Ga and Sb atoms form an endless network of sites under 4 Å apart.", "r²SCAN+rVV10": 11.2, "PBEsol": 12.2, "LDA": 11.3}, {"member": "4 Ta for Ti", "note": "As the cell repeats, its added Ga and Ta atoms form an endless network of sites under 4 Å apart.", "r²SCAN+rVV10": 14.4, "PBEsol": 15.5, "LDA": 14.5}], "agreement": {"margin": 0.7, "all methods": {"on_each_member's_sign": {"agree": 3, "disagree": 0}, "on_each_pair's_order": {"agree": 3, "disagree": 0}}, "PBEsol against r²SCAN+rVV10": {"on_each_member's_sign": {"agree": 3, "disagree": 0}, "on_each_pair's_order": {"agree": 3, "disagree": 0}, "mean_difference": 0.867, "mean_absolute_difference_as_percent_of_the_mean_size": 5.4, "mean_absolute_difference_in_changes_between_members_as_percent_of_their_mean_size": 5.2}, "LDA against r²SCAN+rVV10": {"on_each_member's_sign": {"agree": 3, "disagree": 0}, "on_each_pair's_order": {"agree": 3, "disagree": 0}, "mean_difference": -0.267, "mean_absolute_difference_as_percent_of_the_mean_size": 2.5, "mean_absolute_difference_in_changes_between_members_as_percent_of_their_mean_size": 9.5}}}, {"quantity": "the gap, in eV", "methods_and_checks": ["DFT in VASP at 0 K, in small ordered cells, from structures that the learned potential PET-MAD proposed. Each functional has its own relaxations, but for the hybrids and any G₀W₀, which are on the r²SCAN+rVV10 structures. Of the checks against measurements that bear on such cells, HSE06 passed 1 and missed none, as the members' records say. A doped cell is one arrangement in one shape of cell, either of which can decide the sign of a change."], "members": [{"member": "2 O vacancies", "note": "As the cell repeats, its added Ga atoms form endless rows of sites under 4 Å apart. Its own record lists a doubt.", "r²SCAN+rVV10": 3.32, "PBEsol": 2.89, "LDA": 2.9, "HSE06": 4.59, "dielectric-dependent hybrid": 4.87}, {"member": "4 Sb for Ti", "note": "As the cell repeats, its added Ga and Sb atoms form an endless network of sites under 4 Å apart.", "r²SCAN+rVV10": 2.54, "PBEsol": 1.72, "LDA": 1.95, "HSE06": 3.73, "dielectric-dependent hybrid": 4.39}, {"member": "4 Ta for Ti", "note": "As the cell repeats, its added Ga and Ta atoms form an endless network of sites under 4 Å apart.", "r²SCAN+rVV10": 4.04, "PBEsol": 3.47, "LDA": 3.47, "HSE06": 5.16, "dielectric-dependent hybrid": 5.66}], "agreement": {"margin": 0.02, "all methods": {"on_each_member's_sign": {"agree": 3, "disagree": 0}, "on_each_pair's_order": {"agree": 3, "disagree": 0}}, "PBEsol against r²SCAN+rVV10": {"on_each_member's_sign": {"agree": 3, "disagree": 0}, "on_each_pair's_order": {"agree": 3, "disagree": 0}, "mean_difference": -0.607, "mean_absolute_difference_as_percent_of_the_mean_size": 18.4, "mean_absolute_difference_in_changes_between_members_as_percent_of_their_mean_size": 26.0}, "LDA against r²SCAN+rVV10": {"on_each_member's_sign": {"agree": 3, "disagree": 0}, "on_each_pair's_order": {"agree": 3, "disagree": 0}, "mean_difference": -0.527, "mean_absolute_difference_as_percent_of_the_mean_size": 16.0, "mean_absolute_difference_in_changes_between_members_as_percent_of_their_mean_size": 11.3}, "HSE06 against r²SCAN+rVV10": {"on_each_member's_sign": {"agree": 3, "disagree": 0}, "on_each_pair's_order": {"agree": 3, "disagree": 0}, "mean_difference": 1.19, "mean_absolute_difference_as_percent_of_the_mean_size": 36.2, "mean_absolute_difference_in_changes_between_members_as_percent_of_their_mean_size": 10.0}, "dielectric-dependent hybrid against r²SCAN+rVV10": {"on_each_member's_sign": {"agree": 3, "disagree": 0}, "on_each_pair's_order": {"agree": 3, "disagree": 0}, "mean_difference": 1.67, "mean_absolute_difference_as_percent_of_the_mean_size": 50.7, "mean_absolute_difference_in_changes_between_members_as_percent_of_their_mean_size": 20.0}}}]}